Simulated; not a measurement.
{"property": "hyperfine couplings of a paramagnetic defect, as ESR and ENDOR would see them", "host": "orthorhombic Si₂N₂O", "formula": "Si2N2O", "defect": "a vacancy of N next to an interstitial H", "symbol": "v_N–H_i", "charge": -1, "spin_S": "1/2", "method": "Every coupling is calculated by DFT, and not measured, in the plane-wave PAW program VASP 6.6.1 (a patched build), with the tensors as in Szász, Hornos, Marsman and Gali (Phys. Rev. B 88, 075202). Each is under its method's name: the screened hybrid HSE06; DD-PBE0, an unscreened hybrid with a share of 1/ε∞ = 0.311 of exact exchange (with ε∞ from r²SCAN in our DFT code); the meta-GGA r²SCAN; or the GGA PBEsol. With less exact exchange a trapped carrier tends to spread further. The cell has 160 sites, on r²SCAN's lattice from our DFT code, with the Γ point alone, a cutoff of 400 eV and the PAW files H, N, O and Si_GW. The starting structure and the spin came from an earlier search over sites, shapes and spins, in r²SCAN and HSE06 in our DFT code. HSE06 relaxed it at that spin, aiming at forces under 0.05 eV/Å. Each method was then made self-consistent at that one structure and spin, from HSE06's orbitals. The contact term includes VASP's perturbative term for the core's polarisation at N and O, which VASP finds with a GGA's potential in every method. It leaves out the frozen core's polarisation at Si. The calculation is scalar-relativistic, with no spin–orbit coupling, and so has no g shift and no orbital term. It has no vibrations either. Nuclear spins, moments and abundances are from EasySpin's table, after Stone (IAEA INDC(NDS)-0658 and 0650).", "lab_check": "For nuclei other than transition-metal guests' own, the method passed its check against 73 measured couplings of 45 centres: HSE06's median error in a coupling's size was 7%, with 65 within 30%. DD-PBE0's was 7%, r²SCAN's 10% and PBEsol's 19%. HSE06's median error in 16 measured quadrupole couplings' sizes was 8%, and 58 of 71 centres had the point group of their source's model. Signs weren't checked, and many of the measured values were read from abstracts or from others' tables. Another 8 measured centres have no finished calculation.", "known_error": "In tests in HSE06 on a few centres, the largest coupling of the atom with the most spin changed by up to 7% in a cell twice as large (5 centres, in SiC, AlN, Si₃N₄ and HfO₂), by up to 3% with a higher cutoff and finer grids (9 centres), and by under 1% when relaxed further (10). In the first two of those tests, weaker couplings changed by up to 11% and 6%. All of those were at the Γ point. For five more centres in smaller cells of InGaZnO₄, In₂O₃ and ZnO, three of them at a mean-value point, the higher cutoff and finer grids changed none by over 4%. In narrower gaps the spin reaches further, and the errors are larger: for Se⁺ in Si, in PBEsol, 512 sites on a mesh changed the nearest Si's coupling by about 20%, and a weaker one by over a factor of two. Each PAW file was tested on a few small radicals or free ions, against all-electron X2C in PySCF in the same functional, with the coupling's operator by our own code. Each isotope below has VASP's error in a for the worst test with s-like spin, and for the worst with pure p or d spin, whose a comes from polarisation alone, where there was such a test. Those errors are percentages of the all-electron HSE06 value, and a positive one lies on the side away from zero. With p or d spin, much of r²SCAN's and PBEsol's difference from HSE06 in a is this error in the core's treatment, so b and the atoms' spins compare the functionals more fairly. The field gradients weren't tested in that way. Quadrupole couplings of B, Zn, Ga, Ge and In may be somewhat off. Searching 61 defects again, with three times the random moves, found a lower state at 7 of their 183 stable charges (4%).", "definitions": "Couplings are for H = S·A·I, with the state's whole spin S, and include the sign of the isotope's magnetic moment. The isotropic part a is the contact term. The axial part b is half of the dipolar principal value of largest size, so an axial tensor has a + 2b along its axis and a − b across it. At g = 2, 28.0 MHz splits a line by 1 mT. Vzz is the electric field gradient's principal value of largest size, and η is |Vxx − Vyy|/|Vzz|. In the methods other than HSE06, b and Vzz are from the principal values whose axes lie nearest to HSE06's. An atom's spin is the net spin, in electrons, of all the space that is nearer to it than to any other atom, so a vacancy's is shared among its neighbours. The parts by angular momentum are those within its PAW sphere, which misses much of a diffuse orbital and can take in some of a neighbour's. Places are in Å from the defect's middle. They and the axes are in the Cartesian frame of the primitive cell below. A small v is a vacancy.", "notes": ["In the search this charge was never the lowest, at any Fermi level in the gap, so it would be seen only out of equilibrium, as after light or irradiation."], "structure_in_HSE06": {"in_words": "One H lies between the sites, with 1 Si at 1.54 Å. A 3-fold site of N is empty, 1.43 Å from the H.", "atoms_as_element_x_y_z_spin": ["H -0.58 0.03 -0.42 0.13", "Si 0.39 -0.15 1.83 0.18", "Si -0.03 1.47 -0.28 0.25", "Si 1.45 -1.27 -0.16 0.14", "N 0.56 1.37 -1.95 0.00", "O -1.51 2.19 -0.16 0.02", "Si 0.20 -0.16 -2.67 0.00"]}, "spin_on_all_atoms_by_element": {"HSE06": {"H": 0.13, "N": 0.19, "O": 0.06, "Si": 0.62}, "DD-PBE0": {"H": 0.13, "N": 0.19, "O": 0.05, "Si": 0.62}, "r²SCAN": {"H": 0.12, "N": 0.2, "O": 0.06, "Si": 0.63}, "PBEsol": {"H": 0.12, "N": 0.2, "O": 0.06, "Si": 0.61}}, "isotopes": {"¹H": {"I": "1/2", "γ/2π_MHz/T": 42.577, "natural_abundance_percent": 99.9885, "tests_on_radicals": {"with s-like spin": {"all_electron_a_in_HSE06_MHz": 1440, "VASP's_error_percent": {"HSE06": 0, "r²SCAN": 1, "PBEsol": 0}}}}, "²⁹Si": {"I": "1/2", "γ/2π_MHz/T": -8.465, "natural_abundance_percent": 4.6832, "tests_on_radicals": {"with s-like spin": {"all_electron_a_in_HSE06_MHz": -416, "VASP's_error_percent": {"HSE06": 1, "r²SCAN": -5, "PBEsol": 2}}, "with pure p spin": {"all_electron_a_in_HSE06_MHz": -145, "VASP's_error_percent": {"HSE06": 3, "r²SCAN": -15, "PBEsol": 8}}, "VASP's_error_in_b_in_HSE06_percent": -1}}, "¹⁴N": {"I": "1", "γ/2π_MHz/T": 3.078, "Q_barn": 0.02044, "natural_abundance_percent": 99.632, "tests_on_radicals": {"with s-like spin": {"all_electron_a_in_HSE06_MHz": 127, "VASP's_error_percent": {"HSE06": 2, "r²SCAN": 13, "PBEsol": 5}}, "with pure p spin": {"all_electron_a_in_HSE06_MHz": 26.2, "VASP's_error_percent": {"HSE06": 6, "r²SCAN": 67, "PBEsol": 22}}, "VASP's_error_in_b_in_HSE06_percent": 3}}, "¹⁷O": {"I": "5/2", "γ/2π_MHz/T": -5.774, "Q_barn": -0.0256, "natural_abundance_percent": 0.038, "tests_on_radicals": {"with s-like spin": {"all_electron_a_in_HSE06_MHz": -275, "VASP's_error_percent": {"HSE06": 3, "r²SCAN": 15, "PBEsol": 6}}, "with pure p spin": {"all_electron_a_in_HSE06_MHz": -58.8, "VASP's_error_percent": {"HSE06": 5, "r²SCAN": 69, "PBEsol": 19}}, "VASP's_error_in_b_in_HSE06_percent": 2}}}, "about_the_shells": "No symmetry was imposed on the runs. The approximate point group has those of the crystal's operations that keep the nearby atoms within 0.07 Å (0.2 Å in a flexible network, if its bonds match), and the main spins and their couplings within 15%, in HSE06 or on a mesh if one was run. Spins and tensors are averaged over it, since the supercell and its k-point often have less symmetry than the defect. Where they split like nuclei by more than that, the group found is too low. A shell is the nuclei of one element that lie about as far from the defect's middle and whose principal values match within about 5% of the largest, by symmetry or by chance. Its values are their mean, and its place, neighbours and axis are those of one of them. Only the defect's own atoms, those with the most spin and the most strongly coupled are given, and none that lies nearly as close to the defect's image in the next cell. The values are for one frozen structure, whose spin can be gathered on fewer atoms than ESR finds. A real centre that hops or tunnels between like distortions shows their average, and one on another of the host's sites may differ.", "approximate_point_group": "C1", "shells": [{"nucleus": "¹H", "count": 1, "role": "the defect's own", "place_Å": "-0.58 0.03 -0.42", "from_the_nearest_atom_with_the_most_spin_Å": 1.54, "neighbours": "1 Si at 1.54 Å", "spin_on_each_atom": {"HSE06": 0.127, "DD-PBE0": 0.128, "r²SCAN": 0.12, "PBEsol": 0.123}, "spin_in_its_sphere_in_HSE06": {"s": 0.026, "p": 0.001}, "isotropic_a_MHz": {"HSE06": 101, "DD-PBE0": 103, "r²SCAN": 99.1, "PBEsol": 88.2}, "axial_b_MHz": {"HSE06": -4.3, "DD-PBE0": -4.32, "r²SCAN": -4.4, "PBEsol": -4.18}, "principal_values_in_HSE06_MHz": [108, 103, 92.6], "axis_of_b_in_HSE06": "0.63 0.52 -0.58"}, {"nucleus": "²⁹Si", "count": 1, "place_Å": "1.45 -1.27 -0.16", "from_the_nearest_atom_with_the_most_spin_Å": 3.11, "neighbours": "1 O at 1.65 Å, 2 N at 1.75 to 1.77 Å and 1 Si at 2.52 Å", "spin_on_each_atom": {"HSE06": 0.145, "DD-PBE0": 0.145, "r²SCAN": 0.147, "PBEsol": 0.141}, "spin_in_its_sphere_in_HSE06": {"s": 0.04, "p": 0.051, "d": 0.003}, "isotropic_a_MHz": {"HSE06": -377, "DD-PBE0": -379, "r²SCAN": -386, "PBEsol": -359}, "axial_b_MHz": {"HSE06": -18.4, "DD-PBE0": -18.7, "r²SCAN": -18.7, "PBEsol": -17.0}, "principal_values_in_HSE06_MHz": [-414, -359, -358], "axis_of_b_in_HSE06": "0.66 -0.60 -0.46"}, {"nucleus": "²⁹Si", "count": 1, "role": "the one with the most spin in HSE06", "place_Å": "-0.03 1.47 -0.28", "neighbours": "1 H at 1.54 Å, 1 O at 1.66 Å and 2 N at 1.78 to 1.81 Å", "spin_on_each_atom": {"HSE06": 0.249, "DD-PBE0": 0.252, "r²SCAN": 0.252, "PBEsol": 0.233}, "spin_in_its_sphere_in_HSE06": {"s": 0.036, "p": 0.06, "d": 0.025}, "isotropic_a_MHz": {"HSE06": -332, "DD-PBE0": -330, "r²SCAN": -351, "PBEsol": -342}, "axial_b_MHz": {"HSE06": -24.2, "DD-PBE0": -24.6, "r²SCAN": -24.9, "PBEsol": -21.9}, "principal_values_in_HSE06_MHz": [-381, -311, -305], "axis_of_b_in_HSE06": "0.22 -0.44 0.87"}, {"nucleus": "²⁹Si", "count": 1, "place_Å": "0.39 -0.15 1.83", "from_the_nearest_atom_with_the_most_spin_Å": 2.69, "neighbours": "1 O at 1.68 Å, 2 N at 1.78 to 1.80 Å and 1 Si at 2.52 Å", "spin_on_each_atom": {"HSE06": 0.18, "DD-PBE0": 0.181, "r²SCAN": 0.178, "PBEsol": 0.179}, "spin_in_its_sphere_in_HSE06": {"s": 0.009, "p": 0.035, "d": 0.026}, "isotropic_a_MHz": {"HSE06": -73.4, "DD-PBE0": -67.7, "r²SCAN": -79.2, "PBEsol": -104}, "axial_b_MHz": {"HSE06": -17.6, "DD-PBE0": -17.9, "r²SCAN": -17.8, "PBEsol": -15.9}, "principal_values_in_HSE06_MHz": [-109, -59.4, -52.1], "axis_of_b_in_HSE06": "-0.09 0.79 -0.60"}, {"nucleus": "²⁹Si", "count": 1, "place_Å": "1.50 4.21 -0.32", "from_the_nearest_atom_with_the_most_spin_Å": 3.13, "neighbours": "1 O at 1.63 Å and 3 N at 1.72 to 1.73 Å", "spin_on_each_atom": {"HSE06": 0.015, "DD-PBE0": 0.015, "r²SCAN": 0.016, "PBEsol": 0.016}, "spin_in_its_sphere_in_HSE06": {"s": 0.005, "p": 0.007, "d": 0.001}, "isotropic_a_MHz": {"HSE06": -47.1, "DD-PBE0": -46.3, "r²SCAN": -49.9, "PBEsol": -50.0}, "axial_b_MHz": {"HSE06": -2.89, "DD-PBE0": -2.89, "r²SCAN": -2.99, "PBEsol": -2.85}, "principal_values_in_HSE06_MHz": [-52.9, -44.3, -44.2], "axis_of_b_in_HSE06": "0.11 0.74 -0.66"}, {"nucleus": "¹⁴N", "count": 1, "place_Å": "1.08 2.71 0.42", "from_the_nearest_atom_with_the_most_spin_Å": 1.81, "neighbours": "3 Si at 1.71 to 1.81 Å", "spin_on_each_atom": {"HSE06": 0.06, "DD-PBE0": 0.06, "r²SCAN": 0.059, "PBEsol": 0.059}, "spin_in_its_sphere_in_HSE06": {"s": 0.012, "p": 0.027}, "isotropic_a_MHz": {"HSE06": 38.2, "DD-PBE0": 38.5, "r²SCAN": 39.8, "PBEsol": 36.7}, "core's_part_of_a_in_HSE06_MHz": -1.34, "axial_b_MHz": {"HSE06": 2.25, "DD-PBE0": 2.27, "r²SCAN": 2.26, "PBEsol": 2.13}, "principal_values_in_HSE06_MHz": [42.7, 36.1, 35.8], "axis_of_b_in_HSE06": "0.37 0.93 0.10", "quadrupole_coupling_eQVzz/h_MHz": {"HSE06": -2.24, "DD-PBE0": -2.25, "r²SCAN": -2.13, "PBEsol": -2.1}, "η_in_HSE06": 0.28}, {"nucleus": "¹⁴N", "count": 1, "place_Å": "0.70 1.28 2.85", "from_the_nearest_atom_with_the_most_spin_Å": 3.21, "neighbours": "3 Si at 1.71 to 1.78 Å", "spin_on_each_atom": {"HSE06": 0.056, "DD-PBE0": 0.056, "r²SCAN": 0.056, "PBEsol": 0.056}, "spin_in_its_sphere_in_HSE06": {"s": 0.01, "p": 0.025}, "isotropic_a_MHz": {"HSE06": 31.0, "DD-PBE0": 31.2, "r²SCAN": 32.6, "PBEsol": 30.1}, "core's_part_of_a_in_HSE06_MHz": -1.36, "axial_b_MHz": {"HSE06": 2.23, "DD-PBE0": 2.24, "r²SCAN": 2.29, "PBEsol": 2.13}, "principal_values_in_HSE06_MHz": [35.4, 29.0, 28.5], "axis_of_b_in_HSE06": "0.35 0.39 0.85", "quadrupole_coupling_eQVzz/h_MHz": {"HSE06": -2.2, "DD-PBE0": -2.22, "r²SCAN": -2.1, "PBEsol": -2.05}, "η_in_HSE06": 0.36}, {"nucleus": "¹⁷O", "count": 1, "place_Å": "-1.51 2.19 -0.16", "from_the_nearest_atom_with_the_most_spin_Å": 1.66, "neighbours": "2 Si at 1.62 to 1.66 Å", "spin_on_each_atom": {"HSE06": 0.019, "DD-PBE0": 0.019, "r²SCAN": 0.02, "PBEsol": 0.021}, "spin_in_its_sphere_in_HSE06": {"s": 0.001, "p": 0.011}, "isotropic_a_MHz": {"HSE06": -9.7, "DD-PBE0": -9.64, "r²SCAN": -11.7, "PBEsol": -9.63}, "core's_part_of_a_in_HSE06_MHz": 1.86, "axial_b_MHz": {"HSE06": -2.95, "DD-PBE0": -2.96, "r²SCAN": -3.28, "PBEsol": -2.96}, "principal_values_in_HSE06_MHz": [-15.6, -7.0, -6.5], "axis_of_b_in_HSE06": "0.52 -0.38 0.77", "quadrupole_coupling_eQVzz/h_MHz": {"HSE06": -4.41, "DD-PBE0": -4.45, "r²SCAN": -4.17, "PBEsol": -4.13}, "η_in_HSE06": 0.18}], "agreement_between_methods": {"about": "Each is against HSE06. The overlap is 1 − Σ|s − s′|/Σ(|s| + |s′|) over all atoms, and is 1 where their spins are the same. The counts and the mean are over the shells above that have a principal value of 5 MHz or more in HSE06, and the mean is of the changes' sizes, in the principal value whose axis lies nearest to that of HSE06's largest.", "DD-PBE0": {"overlap_of_the_atoms'_spins": 1.0, "shells_with_the_same_sign_of_a": "8 of 8", "same_strongest_shell": true, "mean_change_in_the_largest_principal_value_percent": 1}, "r²SCAN": {"overlap_of_the_atoms'_spins": 0.99, "shells_with_the_same_sign_of_a": "8 of 8", "same_strongest_shell": true, "mean_change_in_the_largest_principal_value_percent": 6}, "PBEsol": {"overlap_of_the_atoms'_spins": 0.97, "shells_with_the_same_sign_of_a": "8 of 8", "same_strongest_shell": true, "mean_change_in_the_largest_principal_value_percent": 7}}, "host_crystal": {"space_group": "Cmc2_1", "primitive_cell_Å": ["0.0000 0.0000 4.8559", "4.4423 2.7505 0.0000", "-4.4423 2.7505 0.0000"], "supercell_matrix": [[-2, 2, 1], [-2, -2, -1], [0, -2, 1]], "nearest_image_Å": 13.5}, "run_times": ["a rough start in PBEsol or PBEsol+U, an HSE06 relaxation, and the couplings in HSE06 and then in the three other methods, in VASP (160 atoms): 3,959 s on 16 vCPUs (AMD EPYC)."]}